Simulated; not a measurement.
{"formula": "Ba3Sr2Mg", "space_group": "Cmmm", "property": "magnetic ground state among collinear orders", "method": {"name": "r²SCAN", "program": "dft", "known_error": "On metals with no moment on V to Ni or in an f shell in our tests, it told rightly whether a magnet has a net moment or is an antiferromagnet in 4 of 7, gave moments to 7 of 18 that have no magnetic order, and made weak magnets' moments several times too large. Its competing phases and elements may have used any of our builds. Put on one zero, their energies agreed within 0.13 meV per atom in nine of ten, but about one magnetic run in fifty ended in another state."}, "notes": ["The moments are spins alone, and a site's is that within a sphere whose radius is about 0.4 of its atom's shortest bond.", "A label such as Ba2 counts that element's sites, in the structure's order."], "structure": {"cell": {"a": 6.39, "b": 19.727, "c": 10.432}, "sites": [["Ba", "4k", 0, 0, 0.2737], ["Ba", "8n", 0, 0.3232, 0.2958], ["Sr", "2b", 0.5, 0, 0], ["Sr", "2c", 0.5, 0, 0.5], ["Sr", "4i", 0, 0.1687, 0], ["Mg", "4j", 0, 0.1488, 0.5]], "relaxed_in": "r²SCAN", "starting_structure": "a calculated one from the Alexandria database"}, "values": {"magnetic_order": "antiferromagnetic", "kind_of_order_is_decided_in_this_method": true, "net_moment_μB_per_formula_unit": 0.0}, "ground_state": {"method": "r²SCAN", "program": "dft", "energy_above_hull_meV_per_atom": 43}, "notes_on_the_results": {"notes": ["Spins are parallel out to 5.11 Å, and opposed in all of the Mg–Sr3 pairs at 5.23 Å and in all of the Mg–Mg pairs at 5.87 Å. The spins form (011) layers 1.7 to 2.9 Å apart, two up and two down. DFT often gives a metal weak moments that the real one lacks, so this one's may not be real.", "This is the lowest state found from 13 collinear starts. With the two compared states relaxed and with the full k-points, this state lies 15.7 meV per magnetic atom below parallel spins. The atoms that count as magnetic here are half of the Sr and all of the Mg.", "Parallel spins gain 9.3 meV per magnetic atom by a distortion that changes the crystal's symmetry, to which an opposed start led. No other order was obtained there."]}}